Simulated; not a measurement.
{"formula": "Cu2InGaS4", "space_group": "I-42m", "property": "lattice thermal conductivity", "of": {"temperature_K": 600}, "method": {"name": "the phonons' Boltzmann equation with three-phonon, four-phonon and isotope scattering, and wave-like tunnelling between branches, on forces from r²SCAN", "program": "The DFT code, phono3py 4.13 and FourPhonon 1.3, with our own scripts for the force constants", "known_error": "In our test of r²SCAN near 300 K on 7 crystals with such strongly damped phonons, it was typically a factor of 1.4 from the measured value, and mostly too low."}, "notes": ["In and Ga are ordered here on sites with like surroundings, over which a real sample may mix them at random. The conductivity is the ordered model's. Scattering by disorder is left out, so the disordered alloy's may be several times lower, above all where it mixes unlike masses.", "The conductivity is a mean over directions, for the perfect lattice as it is at 0 K, whether or not that survives to this temperature.", "The force constants were fitted to the forces in 140 randomly displaced supercells, with Born charges found by perturbation theory with r²SCAN.", "The strongest bonds set the cubic forces' share, which says little of a loosely held atom.", "The carriers' medians are weighted by the heat that each mode carries, and that of the free path needn't be the product of the other two. These medians follow whichever modes still carry the heat, so more scattering can raise them.", "Branches are counted from the lowest at each wavevector.", "The phonons' mesh has 1,210 wavevectors, and a listed mode's share of the heat is that of all its equivalent wavevectors together. The modes nearest Γ also stand for the longer waves that the mesh misses, so their shares, and those of the lowest frequencies, depend on the mesh. The four-phonon rates are sampled at random, so the lifetime and share of a mode that is scattered mostly that way can be far off.", "Tunnelling between branches is in the conductivity, and is left out of the shares of the heat and of the medians.", "The grains' walls are taken to scatter every phonon. The values by axis within one grain have the bulk crystal's tunnelling.", "Wavevectors q are in the reciprocal axes of the conventional cell.", "The remaining notes are on the crystal's structure and ground state.", "r²SCAN puts Cu's and Ag's filled d levels too high, so such a compound's gap is typically 0.6 to 1.1 eV too narrow, and can close."], "caution": "Some of these results are doubtful; see the notes after them.", "structure": {"cell": {"a": 5.427, "c": 10.775}, "sites": [["Cu", "4d", 0, 0.5, 0.25], ["In", "2a", 0, 0, 0], ["Ga", "2b", 0, 0, 0.5], ["S", "8i", 0.2346, 0.2346, 0.3672]], "relaxed_in": "r²SCAN", "starting_structure": "a calculated one from the Alexandria database"}, "values": {"conductivity_W_per_m_K": 3.5, "conductivity_by_axis_W_per_m_K": {"a": 3.8, "b": 3.8, "c": 3.1}, "isotopically_pure_conductivity_W_per_m_K": 3.5, "conductivity_in_100_nm_grains_W_per_m_K": 2.0, "conductivity_by_axis_within_one_100_nm_grain_W_per_m_K": {"a": 2.2, "b": 2.2, "c": 1.7}, "frequency_below_which_heat_is_carried_in_100_nm_grains_cm-1": {"50%": 46, "90%": 92}, "percent_of_heat_by_the_lowest_three_branches_in_100_nm_grains": 84, "lattice_thermal_diffusivity_mm2_per_s": 1.7, "isochoric_heat_capacity_MJ_per_m3_K": 2.04, "heat_carriers": {"median_free_path_nm": 64, "median_speed_km_per_s": 2.5, "median_lifetime_ps": 27, "percent_of_heat_capacity_that_carries_half_the_heat": 0.39}, "frequency_below_which_heat_is_carried_cm-1": {"50%": 38, "90%": 70}, "percent_of_heat_by_frequency_cm-1": {"0 to 20": 19, "20 to 30": 19, "30 to 40": 13, "40 to 50": 22, "50 to 60": 10, "60 to 70": 5, "70 to 80": 3, "80 to 90": 2, "90 to 100": 1, "over 100": 5}, "percent_of_heat_by_branch": {"1": 37, "2": 32, "3": 22, "4": 1, "5": 1, "6": 1, "7 to 24": 6}, "modes_that_carry_the_most_heat": [{"branch": 3, "at": "q = (1/11, 0, 0)", "equivalent_wavevectors": 4, "frequency_cm-1": 27, "speed_km_per_s": 4.8, "lifetime_ps": 58, "percent_of_heat": 5.8}, {"branch": 3, "at": "q = (1/11, 0, 1/5)", "equivalent_wavevectors": 8, "frequency_cm-1": 42, "speed_km_per_s": 4.8, "lifetime_ps": 28, "percent_of_heat": 5.3}, {"branch": 2, "at": "q = (1/11, 0, 0)", "equivalent_wavevectors": 4, "frequency_cm-1": 17, "speed_km_per_s": 3.0, "lifetime_ps": 130, "percent_of_heat": 5.3}, {"branch": 1, "at": "q = (1/11, 0, 0)", "equivalent_wavevectors": 4, "frequency_cm-1": 17, "speed_km_per_s": 2.9, "lifetime_ps": 110, "percent_of_heat": 4.2}, {"branch": 1, "at": "q = (1/11, 0, 1/5)", "equivalent_wavevectors": 8, "frequency_cm-1": 17, "speed_km_per_s": 2.0, "lifetime_ps": 110, "percent_of_heat": 3.6}, {"branch": 3, "at": "q = (1/11, 1/11, 0)", "equivalent_wavevectors": 4, "frequency_cm-1": 42, "speed_km_per_s": 5.0, "lifetime_ps": 31, "percent_of_heat": 3.1}, {"branch": 3, "at": "q = (0, 0, 1/5)", "equivalent_wavevectors": 2, "frequency_cm-1": 29, "speed_km_per_s": 4.6, "lifetime_ps": 44, "percent_of_heat": 2.5}, {"branch": 2, "at": "q = (1/11, 0, 1/5)", "equivalent_wavevectors": 8, "frequency_cm-1": 26, "speed_km_per_s": 3.0, "lifetime_ps": 30, "percent_of_heat": 2.3}], "heat_capacity_weighted_anharmonic_linewidth_percent_of_frequency": 5.3, "cubic_forces_at_classical_thermal_displacements_percent_of_harmonic": 30, "four_phonon_percent_of_heat_carrying_phonons_scattering": 27, "tunnelling_percent_of_conductivity": 5}, "ground_state": {"method": "r²SCAN", "program": "dft", "energy_above_hull_meV_per_atom": 3, "magnetic_order": "none"}, "notes_on_the_results": {"notes": ["The conductivity would be 38% higher without four-phonon scattering, and unchanged in the relaxation-time approximation.", "Our own correction for the longest sound waves, which phono3py's mesh samples poorly, gives 16% of the conductivity.", "Tunnelling isn't calculated again for the mean values without four-phonon scattering, with one isotope of each element and in grains, but is held at 0.19 W/(m K).", "By the fitted force constants, the lowest optical mode at Γ is 73 cm⁻¹, moving the atoms mostly perpendicular to c, with 46% of its kinetic energy on Cu, 34% on In and 15% on S; and the lowest mode of the waves that double the cell, at q = (1/2, 1/2, 0), is 58 cm⁻¹, moving the atoms mostly perpendicular to c, with 58% of its kinetic energy on In, 22% on Ga and 20% on S.", "At 600 K its phonons are strongly damped. Heat then also shifts their frequencies, which is left out, and can change the value by a third or more.", "A separate calculation of its harmonic spectrum, by frozen waves, found no imaginary mode at its own wavevectors."]}, "run_times": {"this_property": ["Drawing of randomly displaced supercells: 1 s on 4 vCPUs (AMD EPYC).", "r²SCAN single point, 70 runs: from 8 s (40 atoms, 9 k-points) to 24 s (40 atoms, 12 k-points) on 16 vCPUs, summing to 16 min.", "r²SCAN single point, 74 runs: from 14 s (24 atoms, 9 k-points) to 42 s (32 atoms, 12 k-points) on 4 vCPUs (AMD EPYC), summing to 31 min.", "r²SCAN DFPT permittivity and Born charges with their ground state (8 atoms, 245 k-points, further k-points of its own for the field's response): 1.9 min on 4 vCPUs (Intel Xeon 6975P-C).", "phono3py and FourPhonon, phonon Boltzmann transport with three-phonon scattering and randomly sampled four-phonon processes, after a fit of force constants to given forces (8 atoms, 1,210 three-phonon q-points): 3.6 min on 16 vCPUs (AMD EPYC).", "Together these used 7.3 vCPU-hours."]}}